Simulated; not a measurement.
{"formula": "BaAgAuIn", "space_group": "R3m", "property": "Mössbauer parameters", "of": {"nucleus": "197Au"}, "method": {"name": "r²SCAN", "program": "dft", "known_error": "Those of linear gold(I) were 11 to 38% too small, and those of square-planar gold(III) up to 1.9 mm/s off, most of all where the measured one is near zero."}, "notes": ["Spin–orbit coupling is left out, which can move the gradients at and beside Au and In. In our tests it moved some heavy elements' by next to nothing, and Bi's in Bi₂Se₃ by over half.", "The line was fitted to shifts from −1.47 to +2.45 mm/s, so one outside that range may be further off."], "structure": {"cell": {"a": 4.808, "c": 16.988}, "sites": [["Ba", "3a", 0, 0, 0], ["Ag", "3a", 0, 0, 0.1981], ["Au", "3a", 0, 0, 0.7992], ["In", "3a", 0, 0, 0.4976]], "relaxed_in": "r²SCAN", "starting_structure": "a calculated one from the Alexandria database"}, "values": {"sites": {"Au": {"isomer_shift_mm_per_s": null, "quadrupole_splitting_mm_per_s": 2.86, "Vzz_1e21_V_per_m2": 26.9, "asymmetry": 0, "Vzz_axis": "along c"}}}, "ground_state": {"method": "r²SCAN", "program": "dft", "energy_above_hull_meV_per_atom": 64, "magnetic_order": "none"}, "notes_on_the_results": {"notes": ["The parameters are for atoms at rest. Velocities are for the γ ray of 77.3 keV. The splitting has the sign of eQVzz, for the ground level's tabulated quadrupole moment Q of +547 mb (Stone, IAEA, INDC(NDS)-0833, 2021).", "At Au the isomer shift comes out as +4.16 mm/s.", "By Löwdin's projections in the DFT code, Au's d orbitals hold 9.69 electrons, and dxy + dx²−y² − (dxz + dyz)/2 − dz² is −0.04, with z along the axis of Vzz. These counts move charge from anions to cations, so they compare only between sites with like neighbours, and to about 0.03 electron. A positive imbalance makes Vzz more positive, but uneven p orbitals, which aren't counted, often outweigh it.", "The isomer shift is against a source in Pt, from the density at the nucleus by a straight line that is fitted to the measured shifts of 12 sites. It misses those by nearly a fifth of their range, so the shift isn't given as a value."]}, "run_times": {"this_property": ["r²SCAN single point with electric field gradients (4 atoms, 10,976 k-points): 7.5 min on 4 vCPUs (Intel Xeon).", "r²SCAN single point with electric field gradients on a coarser k-mesh as a check (4 atoms, 4,500 k-points): 80 s on 4 vCPUs (Intel Xeon).", "r²SCAN single point (4 atoms, 1,936 k-points): 37 s on 4 vCPUs (AMD EPYC).", "Together these used 38 vCPU-minutes."]}}